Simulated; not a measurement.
{"formula": "MgHf2In5", "space_group": "Pbam", "property": "Bader charges", "method": {"name": "r²SCAN, with Bader's analysis of the density", "program": "our DFT code", "known_error": "In our tests on over 100 crystals, our DFT code's and VASP's mean charges of an element differed by 0.01 e in the median, and by about 0.3 e at most, in perchlorates, where our DFT code's match a calculation with all the electrons."}, "notes": ["Sites are numbered by element in the order of the structure's list, and are given only where an element's atoms differ by 0.05 e or more.", "A Bader charge is not an oxidation state: in a salt it's usually smaller, and in an alloy it also counts how the atoms share the space.", "Our own script averages the atoms' charges, and gives any maximum of the density on a bond between two like atoms of a non-metal or metalloid to those atoms.", "Electrons between the atoms, as in an electride, count as an atom's unless the density has a maximum there.", "The values leave out spin–orbit coupling."], "structure": {"cell": {"a": 6.228, "b": 12.495, "c": 4.443}, "sites": [["Mg", "2a", 0, 0, 0], ["Hf", "4h", 0.2314, 0.3689, 0.5], ["In", "2c", 0, 0.5, 0], ["In", "4g", 0.0127, 0.7549, 0], ["In", "4h", 0.2323, 0.1173, 0.5]], "relaxed_in": "r²SCAN", "starting_structure": "a calculated one from the Alexandria database"}, "values": {"mean_charges_e": {"Mg": 1.51, "Hf": 0.98, "In": -0.7}, "charges_of_unlike_sites_e": {"In1": -0.74, "In2": -0.61, "In3": -0.76}, "mean_basin_volumes_Å3": {"Mg": 6.5, "Hf": 19.1, "In": 25.6}}, "ground_state": {"method": "r²SCAN", "program": "our DFT code", "energy_above_hull_meV_per_atom": 49, "magnetic_order": "none"}, "run_times": {"this_property": ["Our DFT code, r²SCAN single point with Bader charges (16 atoms, 252 k-points): 33 s on 16 vCPUs (Intel Xeon)."]}}